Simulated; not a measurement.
{"fragment": "cyclo[CH2CH2CH2CH2CH2CH2CH2CH2]", "formula": "C8H16", "face": "Cu(111)", "about": "Part of a network of reactions for the thermal atomic layer deposition of Cu on itself. The slab was cut from the crystal at rev-vdW-DF2's lattice (a = 3.608 Å), and is 6.2 Å thick, with its lowest 50% of atoms held. In rev-vdW-DF2's tests of this slab with Cl, CO and an adatom, a finer k-mesh than the energies' moved an energy of adsorption by up to 0.02 eV (1.4%), a wider cell (where the site was the same) by 0.03 eV (2.2%), and more held layers by 0.04 eV (3.0%), where the percentages are of those energies' mean size.", "method": "Plane-wave PAW DFT. rev-vdW-DF2 made the structures and vibrations, from starts that learned potentials proposed, and r²SCAN+rVV10, optB88-vdW and RPBE are single points on those structures. optB88-vdW is close kin to rev-vdW-DF2, so their agreement shows little, and RPBE has no dispersion, so it binds large fragments too weakly. A star marks what is adsorbed. Each fragment is alone in its cell on a clean face, where a film that grows is crowded and rough. Energies are electronic, with no zero-point energy unless they say so. The slab is Cu64, with its lowest 32 atoms held, in a cell of 0.90 nm² by 25 Å, with a dipole correction. Its k-mesh is 2×2 shifted for structures and 4×4 shifted for energies, which are extrapolated from a Gaussian smearing of 0.2 eV. Each energy had a search for lower electronic states. rev-vdW-DF2's also tested for a magnet, and the other methods have spin only where it found one. Free molecules and solids were relaxed in rev-vdW-DF2 too, in cells and meshes of their own, and each method has one cutoff for them and the slab. Atoms count as bonded within 1.22 times the sum of their covalent radii plus 0.1 Å, and hollows of different stacking aren't told apart. Wavenumbers are with the slab held still, so by the reduced mass the stretch of a bond to one of its atoms is too low, by up to about half where that atom is much the lighter.", "search": "The learned potential PET-MAD relaxed 112 starts, which were made by docking it at random sites. It then tried 96 changes to the lowest. Another learned potential relaxed 144 more starts. DFT relaxed 5 of the proposed structures.", "known_errors": ["Against 9 binding energies of H, O and small molecules on Ru, Rh and Ir, derived from measurements, the mean absolute error was 0.33 eV (29% of the mean size) in rev-vdW-DF2, 0.49 (43%) in r²SCAN+rVV10, 0.33 (29%) in optB88-vdW and 0.29 (25%) in RPBE. In rev-vdW-DF2, all of them were too strong. RPBE's error is mostly that of NH₃ and two alkanes, which it binds too weakly or not at all. In rev-vdW-DF2, 7 differences between them of over 0.2 eV (0.61 on average) were 25% off, and 100% had the right sign. So rev-vdW-DF2 missed our pass mark (0.2 eV and 25%, with differences under 50% off and 85% right in sign). Trends between faces are barely tested. No measured case had a halogen, a precursor or a large ligand, or was on Mo or a compound.", "A random 75 early fragments were searched again, about three times as hard and from another seed. In rev-vdW-DF2 that found a state over 0.1 eV lower (3% of a mean formation energy) in 6 of them, by at most 0.8 eV. The larger ones among them had had about 50 to 65 starts on PET-MAD, where later ones have 112."], "adsorption_energy_eV": {"reaction": "cyclo[CH2CH2CH2CH2CH2CH2CH2CH2](g) → cyclo[CH2CH2CH2CH2CH2CH2CH2CH2]*", "rev-vdW-DF2": -0.62, "r²SCAN+rVV10": -0.79, "optB88-vdW": -0.78, "RPBE": 0.41, "range": "1.20 eV, 185% of their mean size (0.17 eV without RPBE)", "signs": "differ, but only by RPBE's"}, "formation_energy_eV": {"reaction": "8 CH4(g) → cyclo[CH2CH2CH2CH2CH2CH2CH2CH2]* + 8 H2(g)", "rev-vdW-DF2": 4.85, "r²SCAN+rVV10": 5.39, "optB88-vdW": 4.68, "RPBE": 7.2, "range": "2.52 eV, 46% of their mean size (0.71 eV without RPBE)", "signs": "agree"}, "desorption": {"about": "Whole, by detailed balance with an ideal gas, assuming that every collision sticks with no barrier, on 15 sites a nm². It may react sooner. The adsorbate's atoms vibrate harmonically on a rigid slab, with imaginary modes and those under 50 cm⁻¹ raised to that, which understates the entropy of what is loosely bound.", "°C": [200, 300, 400], "rev-vdW-DF2_zero_point_change_on_adsorbing_eV": -0.04, "free_energy_of_adsorption_at_10_Pa_eV": {"rev-vdW-DF2": [0.57, 0.82, 1.06], "r²SCAN+rVV10": [0.4, 0.64, 0.88], "optB88-vdW": [0.41, 0.66, 0.9]}, "log10_rate_constant_per_s": {"rev-vdW-DF2": [10.0, 11.0, 11.7], "r²SCAN+rVV10": [8.1, 9.5, 10.4], "optB88-vdW": [8.3, 9.6, 10.5], "range": [1.9, 1.5, 1.3]}, "unbound_at_this_structure_or_too_weakly_bound_for_a_rate_in": ["RPBE"]}, "in_rev-vdW-DF2": {"bonded": "no bond to the slab", "bonds_to_the_slab_Å": "none, and the nearest contact is 2.32 Å", "own_bonds_Å": {"C1–C4": 1.53, "C4–C7": 1.53, "C7–C10": 1.54, "C10–C13": 1.54, "C13–C16": 1.53, "C16–C19": 1.53, "C1–C22": 1.54, "C19–C22": 1.54}, "bader_charge_e": -0.04, "bader_charges_e": {"C1": 0.03, "C4": 0.05, "C7": 0.03, "C10": 0.05, "C13": 0.05, "C16": 0.03, "C19": 0.05, "C22": 0.05}, "work_function_eV": {"clean": 5.02, "with_it": 4.49}, "largest_move_of_a_slab_atom_Å": 0.02, "wavenumbers_cm-1": "22 32 43 46 52 63 138 210 212 242 289 320 358 436 469 518 685 744 751 783 795 833 854 931 946 952 968 1029 1068 1076 1088 1102 1115 1149 1193 1209 1230 1239 1267 1274 1301 1312 1324 1327 1327 1345 1348 1350 1395 1402 1416 1420 1421 1431 1435 1461 2775 2780 2799 2870 2887 2892 2915 2917 2924 2928 2932 2935 2944 2950 2961 2973", "poses_and_their_eV_above_it_on_the_structures_mesh": [["no bond to the slab", 0.0], ["no bond to the slab", 0.02], ["no bond to the slab", 0.05]], "structure_Å": "C1 0.00 0.00 3.36; H2 0.40 0.19 2.33; H3 -0.22 -1.08 3.37; C4 -1.34 0.73 3.52; H5 -1.75 0.48 4.51; H6 -2.05 0.31 2.78; C7 -1.36 2.26 3.37; H8 -2.41 2.58 3.40; H9 -1.01 2.54 2.35; C10 -0.56 3.06 4.42; H11 -1.15 3.95 4.71; H12 -0.47 2.46 5.34; C13 0.82 3.56 3.97; H14 0.67 4.42 3.29; H15 1.37 3.95 4.84; C16 1.71 2.56 3.22; H17 2.60 3.11 2.87; H18 1.18 2.26 2.28; C19 2.17 1.30 3.95; H20 2.86 0.77 3.26; H21 2.78 1.60 4.82; C22 1.09 0.31 4.40; H23 0.61 0.66 5.33; H24 1.60 -0.63 4.67"}, "run_times": ["a search for a fragment's poses with the learned potential PET-MAD (88 atoms): 591 s on 16 vCPUs (AMD EPYC).", "relaxations with a learned potential, and not DFT (88 atoms): 20 s on one shared H100.", "rev-vdW-DF2 relaxation of a slab, 6 runs (64 to 88 atoms): 33 to 555 s each on 16 vCPUs (AMD EPYC, Intel Xeon).", "rev-vdW-DF2 single point on a slab, with a search for lower electronic states, 3 runs (64 to 88 atoms): 22 to 346 s each on 16 vCPUs (AMD EPYC).", "r²SCAN+rVV10 single point on a slab, with a search for lower electronic states, 2 runs (64 to 88 atoms): 210 to 537 s each on 16 vCPUs (AMD EPYC, Intel Xeon).", "optB88-vdW single point on a slab, with a search for lower electronic states, 2 runs (64 to 88 atoms): 73 to 83 s each on 16 vCPUs (AMD EPYC, Intel Xeon).", "RPBE single point on a slab, with a search for lower electronic states, 2 runs (64 to 88 atoms): 50 to 181 s each on 16 vCPUs (AMD EPYC, Intel Xeon).", "rev-vdW-DF2 force constants of an adsorbate by finite differences in the DFT code, 4 runs (88 atoms): 481 to 1,509 s each on 16 vCPUs (AMD EPYC, Intel Xeon)."]}